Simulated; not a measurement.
{"material": "amorphous Si₆₂H₃₈ at 1.868 g/cm³", "nominal_atomic_percent": {"H": 38.0, "Si": 62.0}, "how_its_cells_were_made": "Learned potentials (NEPs) cooled 6 melts of about 137 atoms (starting temperature 2000 to 2500 K) at 4.3 to 340 K/ps, at the stated density. Of several coolings of each, the amorphous one of lowest energy was annealed by the learned potential PET-MAD. The amorphous ones were 6 from NEP89. VASP, in r²SCAN+rVV10 without spin, then relaxed each glass's atoms at 0 K. Springs hindered gas molecules from forming while it was hot. The density is an input. So fast a quench leaves far more dangling bonds than a real film has, and the composition may really crystallise or unmix.", "cell": "Number 4 of 6. One cell's values scatter about the glass's.", "atoms_in_the_cell": {"H": 52, "Si": 84}, "structure": {"method": "A learned potential's quench, last relaxed in r²SCAN+rVV10 by our DFT code.", "cubic_cell_side_angstrom": 12.894, "positions_angstrom": {"H": [[9.05, 3.72, 1.89], [0.66, 8.52, 3.73], [12.48, 7.63, 1.15], [5.49, 2.33, 5.01], [3.51, 7.25, 1.12], [6.68, 7.59, 8.23], [1.32, 4.76, 0.77], [9.46, 7.54, 1.0], [4.25, 11.35, 3.02], [12.47, 11.02, 2.8], [6.44, 4.48, 4.47], [2.78, 3.81, 2.42], [4.31, 5.72, 3.01], [9.19, 11.66, 3.93], [10.2, 2.94, 10.39], [0.86, 3.53, 4.61], [7.46, 11.47, 2.77], [10.82, 11.75, 6.35], [9.83, 8.8, 5.16], [12.12, 5.47, 3.2], [12.11, 5.68, 0.98], [4.65, 0.36, 5.98], [6.58, 6.1, 6.14], [7.59, 1.58, 1.88], [8.29, 5.85, 4.41], [7.74, 7.86, 5.72], [10.31, 6.94, 2.49], [4.58, 7.27, 4.8], [7.0, 12.12, 4.92], [7.73, 9.14, 3.7], [4.39, 9.65, 4.57], [3.31, 5.03, 4.74], [2.36, 11.43, 6.57], [5.73, 3.8, 10.38], [11.87, 9.35, 5.19], [3.08, 12.64, 4.43], [5.85, 8.56, 6.2], [6.97, 10.51, 7.25], [5.77, 0.8, 3.25], [12.11, 2.1, 2.73], [2.11, 9.21, 6.49], [10.28, 0.87, 1.66], [9.42, 2.0, 2.98], [11.72, 0.46, 4.71], [1.72, 10.66, 4.79], [2.03, 6.81, 2.92], [5.81, 3.15, 2.74], [11.27, 9.9, 7.58], [10.61, 10.39, 2.04], [5.03, 11.17, 7.55], [2.34, 1.83, 3.65], [1.29, 5.75, 5.42]], "Si": [[5.24, 1.47, 9.08], [5.28, 5.7, 1.9], [7.36, 6.13, 2.56], [5.64, 1.39, 12.5], [3.8, 4.82, 6.13], [9.57, 0.52, 8.76], [11.66, 1.64, 8.66], [9.06, 7.85, 10.8], [2.32, 12.27, 7.8], [3.64, 6.71, 7.54], [4.88, 10.13, 8.61], [0.68, 2.69, 5.84], [11.56, 3.23, 6.91], [4.64, 8.38, 3.82], [7.88, 4.54, 12.07], [5.46, 8.14, 7.56], [6.92, 11.6, 1.39], [9.96, 1.11, 0.21], [1.84, 9.65, 1.29], [3.98, 0.93, 7.18], [3.21, 11.82, 11.23], [0.05, 2.11, 1.49], [8.43, 12.56, 4.84], [4.4, 5.14, 12.76], [1.9, 2.69, 11.07], [3.64, 10.37, 0.05], [6.32, 10.57, 10.43], [12.43, 8.11, 4.61], [3.46, 3.27, 9.36], [12.8, 8.85, 0.34], [10.98, 5.27, 0.1], [0.82, 9.26, 9.28], [6.78, 8.36, 2.83], [12.01, 10.74, 8.57], [1.75, 8.09, 7.42], [7.33, 6.28, 10.6], [8.4, 10.24, 7.57], [8.84, 3.53, 10.23], [1.72, 12.08, 4.3], [9.47, 12.13, 6.82], [0.13, 0.45, 5.45], [7.68, 3.57, 7.24], [2.72, 10.62, 9.38], [2.9, 7.87, 2.34], [0.03, 12.76, 7.71], [0.24, 0.02, 0.45], [6.13, 4.7, 5.91], [9.12, 8.66, 0.08], [2.12, 4.63, 12.42], [0.87, 11.52, 2.23], [6.24, 2.13, 3.74], [0.17, 7.96, 11.12], [9.5, 3.28, 5.77], [0.42, 6.68, 6.2], [8.6, 10.0, 9.88], [11.11, 12.15, 12.29], [7.64, 0.8, 0.61], [8.35, 5.25, 8.69], [5.3, 12.72, 10.77], [3.55, 5.76, 9.64], [11.11, 6.48, 3.65], [7.0, 9.36, 0.73], [2.14, 0.66, 12.19], [5.33, 9.05, 12.0], [8.98, 8.41, 6.31], [1.48, 6.05, 10.71], [12.44, 5.1, 9.76], [8.55, 1.89, 4.17], [9.78, 6.47, 7.3], [4.59, 11.8, 1.65], [11.1, 6.6, 10.99], [12.52, 2.86, 10.5], [2.33, 2.39, 2.27], [3.75, 1.01, 0.97], [10.83, 10.15, 0.58], [8.91, 5.03, 1.16], [2.74, 2.94, 7.07], [11.86, 5.48, 7.55], [11.5, 2.96, 12.66], [5.82, 3.59, 11.85], [5.09, 6.79, 11.18], [7.6, 1.95, 8.95], [9.59, 5.51, 5.15], [10.36, 11.58, 10.1]]}}, "density": {"method": "It's an input.", "g_per_cm3": 1.87}, "pressure": {"method": "The static pressure at that density, in r²SCAN+rVV10 by our DFT code.", "known_error": "It was within 1.5 GPa of VASP's in 19 films. It depends on the quench, and isn't a prediction of a deposited film's stress.", "gpa": 1.5}, "thermal_conductivity": {"method": "Calculated by the harmonic theory of Allen and Feldman, in r²SCAN+rVV10 without spin, by our plane-wave PAW DFT code. That relaxed the cell's atoms again at its volume, to 0.003 eV/Å, and found its force constants by perturbation theory, at 500 eV and the k-point (¼, ¼, ¼). They were interpolated to 4×4×4 wavevectors, with the long-ranged forces of the Born charges. A mode's diffusivity sums its couplings to the others by the heat flux, and we gave that sum's delta function a Gaussian's standard deviation of 1.1 meV, which is four spacings of the lower half of the modes. The modes have Bose–Einstein statistics, and the structure is frozen at every temperature. Anharmonicity, the long free paths of sound waves, any electrons' heat and a film's interfaces are left out.", "known_error": "It failed its check, and can read far too low. For 17 films of silicon nitride, silicon and carbon at room temperature, it gave a median 0.7 of the measured value, and 0.4 to 1.0 for eight in ten. It told them apart no better than one constant does. Hydrogenated silicon came out at a third of the measured value, and a bulk diamond-like carbon at under a tenth. Three carbon films read 0.8 to 1.5 at room temperature, and 0.4 to 0.9 at 100 K.", "at_300_k_w_per_m_k": 0.513, "along_x_y_and_z_at_300_k_w_per_m_k": [0.64, 0.555, 0.345], "by_temperature_w_per_m_k": {"100 K": 0.314, "150 K": 0.401, "200 K": 0.455, "250 K": 0.49, "300 K": 0.513, "400 K": 0.541, "500 K": 0.555, "600 K": 0.564}}, "dielectric_response": {"method": "Perturbation theory in r²SCAN+rVV10 by our DFT code, on a shifted 2×2×2 mesh, with the ions' part from the harmonic modes at Γ. One soft mode can dominate that part in a cell.", "known_error": "These weren't checked against measurements, and defect levels in a quenched cell's gap can inflate them. In 16 cells the electronic constant was a median 7% above that of a method in VASP, and the static one 11%.", "electronic_dielectric_constant": 8.69, "static_dielectric_constant": 9.9, "mean_born_charges_e": {"H": -0.56, "Si": 0.34}}, "run_times": ["r²SCAN+rVV10 relaxation, perturbation theory with a field and Allen–Feldman sums in our DFT code (136 atoms): 2,440 s on 16 vCPUs (AMD EPYC)."]}